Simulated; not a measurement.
{"formula": "VF3", "space_group": "C2/c", "property": "magnetic ground state among collinear orders", "method": {"name": "r²SCAN+U (U = 1 eV on V)", "program": "dft", "known_error": "On oxides and halides with a U in our tests, it told rightly whether a magnet has a net moment or is an antiferromagnet in 158 of 184, missed measured ordered moments by 0.3 μB on average, and gave an order to 10 of 11 that really have none. Its competing phases and elements may have used any of our builds. Put on one zero, their energies agreed within 0.13 meV per atom in nine of ten, but about one magnetic run in fifty ended in another state."}, "notes": ["The moments are spins alone, and a site's is that within a sphere whose radius is about 0.4 of its atom's shortest bond.", "The crystal's structure is within 0.1 Å of space group R-3c.", "In our tests on five chlorides and bromides, the gap in r²SCAN with a U was up to 1.5 eV too narrow. We have tested no fluoride, whose gap may be several eV too narrow.", "With a U, an order of the d orbitals can distort a crystal far more than it really does."], "caution": "Some of these results are doubtful; see the notes after them.", "values": {"magnetic_order": "ferromagnetic", "kind_of_order_is_decided_in_this_method": false, "net_moment_μB_per_formula_unit": 2.0, "magnetisation_T": 0.46, "site_moments_μB": {"V": 1.54}, "list_of_orders_from_another_structure_or_filling": [{"order": "spins opposed in all of the V–V pairs at 3.88 Å", "energy_meV_per_magnetic_atom": -33}, {"order": "spins opposed in 2/3 of the V–V pairs at 3.88 Å", "energy_meV_per_magnetic_atom": -22}, {"order": "spins opposed in half of the V–V pairs at 3.88 Å", "energy_meV_per_magnetic_atom": -16.6}, {"order": "spins opposed in 1/3 of the V–V pairs at 3.88 Å", "energy_meV_per_magnetic_atom": -11.2}, {"order": "parallel spins", "energy_meV_per_magnetic_atom": 0}]}, "structure": {"cell": {"a": 8.758, "b": 5.115, "c": 5.327, "beta": 122.69}, "sites": [["V", "4c", 0.25, 0.25, 0], ["F", "4e", 0, 0.6361, 0.25], ["F", "8f", 0.1937, 0.0658, 0.2527]], "relaxed_in": "r²SCAN+U (U = 1 eV on V)", "starting_structure": "a calculated one from the Open Quantum Materials Database"}, "ground_state": {"method": "r²SCAN+U", "program": "dft", "energy_above_hull_meV_per_atom": 0}, "notes_on_the_results": {"notes": ["By their coarse meshes of k-points, the list's energies can be several meV off.", "The crystal's relaxation began in space group R-3m with 4 atoms in the primitive cell, and didn't keep that symmetry.", "The magnetic order is undecided, since an order that lay near or below parallel spins in rougher runs has no final run on this structure. The values are for the lowest that has one. The pairs that F bridges at over 140° are V–F–V at 3.69 Å (144 to 145°).", "This is the lowest state found from six collinear starts. The list's distances and energies, per V, are from rougher runs with fewer k-points, on the structure to which parallel spins first relaxed. With the two compared states relaxed and with the full k-points, the best other state lies 11.9 meV per V higher. The gap depends on the magnetic order: on the k-points of the final runs in r²SCAN+U, an order with opposed spins at +11.9 meV per V has a gap about 0.4 eV wider than the given order's. The list leaves out the state without moments, which lies at +1653.", "Parallel spins end 125 meV per V lower from a later start than from their first one, which may come from another structure, other moments or another filling of the orbitals.", "Another order, which lay 22 meV per V below parallel spins in the rougher runs, has no final run on this state's structure. So their lead may be smaller.", "The list is from before parallel spins gained 125 meV per V, so its differences hold much of that gain, and aren't couplings of the spins.", "The electrons with a U may settle in several states, and this is the lowest that a search found in this cell. The orbitals with a U have less symmetry than the starting structure, and the atoms were free to follow."]}}